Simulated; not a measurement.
{"material": "amorphous Hf₇₄Ta₁₈Ge₈ oxide", "nominal_atomic_percent": {"Ge": 2.59, "Hf": 23.95, "O": 67.64, "Ta": 5.83}, "how_its_cells_were_made": "The learned potential PET-MAD-S 1.6 cooled 6 melts of about 101 atoms (starting temperature 4000 to 4500 K) at 89 to 98 K/ps, with its pressure corrected to DFT's, to 45% of their starting temperature, and then to 300 K in a few ps. VASP, in r²SCAN+rVV10 without spin, then relaxed each glass's atoms and volume at 0 K. Springs kept the hot anions from pairing. So fast a quench leaves more disorder than a real glass has, and the composition may really crystallise or unmix.", "cell": "Number 6 of 6. One cell's values scatter about the glass's.", "atoms_in_the_cell": {"Ge": 2, "Hf": 25, "O": 69, "Ta": 6}, "structure": {"method": "A learned potential's quench, last relaxed in r²SCAN+rVV10 by our DFT code.", "cubic_cell_side_angstrom": 10.935, "positions_angstrom": {"Ge": [[5.13, 8.76, 3.58], [3.34, 8.98, 0.99]], "Hf": [[1.02, 8.07, 2.97], [8.67, 1.65, 0.27], [10.3, 5.19, 9.81], [9.43, 5.01, 2.11], [8.48, 10.18, 2.79], [6.87, 1.02, 8.09], [7.28, 4.6, 9.9], [5.55, 0.04, 0.2], [6.26, 5.84, 4.18], [6.54, 8.52, 6.46], [10.75, 8.53, 9.39], [8.84, 6.66, 6.9], [10.78, 1.1, 8.21], [2.35, 10.35, 5.7], [8.71, 3.42, 6.93], [3.22, 6.82, 6.1], [1.1, 3.03, 1.83], [3.57, 1.56, 7.98], [10.18, 9.47, 5.88], [2.28, 6.58, 10.22], [5.27, 6.94, 9.05], [5.37, 0.49, 5.13], [3.42, 9.36, 8.75], [0.31, 5.64, 4.87], [1.54, 3.98, 7.56]], "O": [[6.47, 6.41, 10.6], [5.63, 4.95, 8.59], [9.24, 2.46, 5.17], [0.49, 0.7, 5.98], [8.95, 8.62, 10.3], [1.09, 3.47, 5.55], [9.64, 5.02, 5.95], [9.15, 10.51, 4.58], [0.83, 1.4, 3.18], [3.5, 6.52, 8.16], [4.72, 5.3, 5.73], [10.51, 3.3, 7.91], [5.12, 8.7, 7.99], [3.53, 10.32, 10.73], [6.4, 1.7, 4.02], [0.55, 9.83, 10.8], [7.92, 8.38, 2.08], [7.04, 3.06, 8.27], [3.53, 3.55, 7.29], [4.98, 0.33, 8.94], [7.93, 5.49, 3.17], [10.91, 4.2, 0.71], [5.52, 2.0, 6.78], [10.71, 6.44, 2.95], [8.87, 3.44, 10.29], [3.98, 7.92, 10.39], [3.51, 1.08, 5.83], [10.83, 3.9, 3.39], [2.79, 8.69, 6.67], [1.28, 1.48, 0.65], [1.53, 5.74, 6.52], [6.39, 9.15, 10.73], [1.8, 8.23, 9.13], [2.04, 6.87, 4.33], [0.3, 6.82, 10.69], [7.15, 0.91, 10.08], [0.97, 9.38, 4.63], [7.43, 6.99, 5.35], [2.08, 9.82, 2.14], [2.46, 10.81, 7.82], [7.19, 0.51, 1.62], [3.85, 2.56, 9.83], [6.42, 10.6, 6.61], [6.52, 9.77, 4.09], [4.97, 1.75, 1.36], [10.26, 6.87, 8.37], [10.05, 0.98, 9.98], [8.6, 5.09, 8.36], [4.77, 9.51, 1.9], [10.35, 7.44, 5.56], [3.85, 5.28, 10.67], [8.54, 8.8, 6.84], [1.34, 4.95, 9.31], [6.17, 3.67, 0.38], [8.8, 1.3, 7.5], [2.34, 7.52, 1.32], [8.27, 3.04, 1.94], [8.76, 5.87, 0.29], [5.44, 7.16, 2.9], [4.95, 7.83, 5.26], [3.97, 10.03, 4.39], [2.92, 3.65, 1.74], [7.02, 4.25, 5.9], [5.64, 4.11, 3.05], [10.73, 9.95, 7.85], [1.65, 2.09, 8.36], [6.96, 7.1, 7.88], [9.7, 0.62, 1.71], [10.44, 9.33, 2.41]], "Ta": [[5.47, 4.0, 6.97], [7.63, 7.85, 0.34], [0.04, 2.15, 4.75], [6.44, 2.61, 2.38], [0.57, 10.81, 1.37], [4.22, 3.57, 0.34]]}}, "density": {"method": "The volume that VASP's r²SCAN+rVV10 gave after the learned potential's quench.", "known_error": "It was 4% from the measured density (root mean square) in 45 oxide glasses and dense films.", "g_per_cm3": 8.63}, "thermal_conductivity": {"method": "Calculated by the harmonic theory of Allen and Feldman, in r²SCAN+rVV10 without spin, by our plane-wave PAW DFT code. That relaxed the cell's atoms again at its volume, to 0.003 eV/Å, and found its force constants by perturbation theory, at 500 eV and Γ. They were interpolated to 4×4×4 wavevectors, with the long-ranged forces of the Born charges. A mode's diffusivity sums its couplings to the others by the heat flux, and we gave that sum's delta function a Gaussian's standard deviation of 1.1 meV, which is four spacings of the lower half of the modes. The modes have Bose–Einstein statistics, and the structure is frozen at every temperature. Anharmonicity, the long free paths of sound waves, any electrons' heat and a film's interfaces are left out.", "known_error": "It usually reads low, and it failed its check on films. For about 55 bulk oxide glasses at room temperature, it gave a median 0.8 of the measured value, and 0.65 to 1.1 for eight in ten. About a quarter of those were measured as diffusivities, which we multiplied by our own heat capacities. For 19 oxide and nitride films the median was 0.8 too, but that range was 0.5 to 1.6, and it predicted the changes between one laboratory's films no better than assuming none. In–Zn and In–Ga–Zn oxides read 0.45 to 0.75, and no oxide of Hf or Zr could be checked. Other temperatures are nearly unchecked, and the cold values can be much lower still, as Si₃N₄'s was at 100 K.", "at_300_k_w_per_m_k": 0.768, "along_x_y_and_z_at_300_k_w_per_m_k": [0.805, 0.789, 0.709], "by_temperature_w_per_m_k": {"100 K": 0.379, "150 K": 0.52, "200 K": 0.629, "250 K": 0.709, "300 K": 0.768, "400 K": 0.843, "500 K": 0.886, "600 K": 0.911}}, "dielectric_response": {"method": "Perturbation theory in r²SCAN+rVV10 by our DFT code, on a shifted 2×2×2 mesh, with the ions' part from the harmonic modes at Γ. One soft mode can dominate that part in a cell.", "known_error": "These weren't themselves checked against measurements. In 356 oxide cells both constants were a median 2% above those of a method in VASP, whose static constant erred by about 25% against measured oxides. That one was 1.6 to 1.8 times too high for five of nine films with much La or Zr, and only 0.4 to 0.6 of the four highest measured constants, those of Nb₂O₅, SrTa₂O₆, LaLuO₃ and a bismuth borate.", "electronic_dielectric_constant": 4.18, "static_dielectric_constant": 17.5, "mean_born_charges_e": {"Ge": 3.84, "Hf": 5.02, "O": -2.41, "Ta": 5.47}}, "run_times": ["r²SCAN+rVV10 relaxation, perturbation theory with a field and Allen–Feldman sums in our DFT code (102 atoms): 877 s on 16 vCPUs (AMD EPYC)."]}